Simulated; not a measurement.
{"formula": "LaPt2In", "space_group": "Amm2", "property": "orbital make-up of the electronic states", "method": {"name": "r²SCAN, with Löwdin's projections of the states", "program": "our DFT code", "known_error": "In our tests on 61 crystals, our DFT code and VASP agreed within 0.05 eV on a centre and 1 point on a share nine times in ten, but another choice of orbitals often changes a share by 10 to 60% of itself, and typically moves a centre by 0.1 eV, or by 0.3 for an early metal's d and 0.7 for a metal's p."}, "notes": ["Our DFT code projects the states on free atoms' orbitals, made orthogonal by Löwdin's method, and our own script averages over energy, so counts and shares are approximate.", "A shell's centre is the mean energy of the middle 80% of its filled states, over all its element's atoms, and its marks are the means around their 10% and 90% points. Its count includes its share of the bonds, so a formally empty shell has one too.", "Energies are from the Fermi level, and states are counted down to −12 eV, or −17 for La 5d, In 5s and In 5p. A shell may have gaps between its marks, so its centre is a mean and needn't be a level. Weight in a distant band can pull a mark far out, and the centre too.", "Densities of states are of both spins, and are converged to about 5%, except beside narrow peaks and in dips. Those at the Fermi level are averaged over about 0.1 eV, so beside a steep edge they take in its tail.", "The rest of the states lies in shells that aren't named, such as most elements' outer s, or in no orbital, as between the atoms. Most metals' empty p shells aren't projected on, so their neighbours' counts and shares take in part of that weight.", "The d shell of La is wide enough to take in part of the neighbours' states, so its weight in the filled states and at the Fermi level can be too high.", "The f shell of La is empty in the free atom, so its count is mixed in from other states, and its weight in the filled states and at the Fermi level depends much on the projection.", "These states are calculated without spin–orbit coupling, which would split In 5p and Pt 5d."], "caution": "The crystal's structure or ground state is in some doubt; see the notes after the results.", "values": {"filled_shells": {"La 5d": {"electrons_per_atom": 2.1, "centre_eV": -3.64, "lower_mark_eV": -5.9, "upper_mark_eV": -1.1}, "La 4f": {"electrons_per_atom": 0.3, "centre_eV": -2.61, "lower_mark_eV": -4.7, "upper_mark_eV": -0.7}, "Pt 5d": {"electrons_per_atom": 9.0, "centre_eV": -3.49, "lower_mark_eV": -5.0, "upper_mark_eV": -2.1}, "In 5s": {"electrons_per_atom": 1.2, "centre_eV": -6.03, "lower_mark_eV": -7.7, "upper_mark_eV": -1.8}, "In 5p": {"electrons_per_atom": 2.0, "centre_eV": -3.17, "lower_mark_eV": -5.8, "upper_mark_eV": -0.8}}, "states_at_the_fermi_level_per_eV_per_atom": 0.27, "mean_states_per_eV_per_atom_in_ranges_from_the_fermi_level": {"−1.5 to 0 eV": 0.32, "−0.3 to 0 eV": 0.22, "0 to 0.3 eV": 0.46, "0 to 1.5 eV": 0.56}, "shares_at_the_fermi_level_percent": {"La 5d": 23, "Pt 5d": 23, "In 5p": 20, "In 5s": 7, "La 4f": 3, "the rest": 24}, "states_at_the_fermi_level_per_eV_per_atom_of_its_element": {"La 5d": 0.25, "La 4f": 0.036, "Pt 5d": 0.12, "In 5s": 0.075, "In 5p": 0.22}}, "structure": {"cell": {"a": 4.306, "b": 3.955, "c": 10.378}, "sites": [["La", "2a", 0, 0, 0], ["Pt", "2a", 0, 0, 0.2699], ["Pt", "2b", 0.5, 0, 0.4396], ["In", "2b", 0.5, 0, 0.7114]], "relaxed_in": "r²SCAN", "starting_structure": "a calculated one from the Alexandria database"}, "ground_state": {"method": "r²SCAN", "program": "our DFT code", "energy_above_hull_meV_per_atom": 29, "magnetic_order": "none"}, "notes_on_the_results": {"notes": ["Within 1.5 eV of the Fermi level the density of states, per eV and atom and averaged over about 0.1 eV, is highest (0.78) at +0.35 eV. Within 1.5 eV of the Fermi level it is lowest (0.19) at −0.30 eV.", "The remaining notes are on the crystal's structure and ground state.", "Another structure of this formula, one built by analogy with a form of LiLaPt₂, in space group Pnma, lies 29 meV per atom below the crystal."]}, "run_times": {"this_property": ["Our DFT code, r²SCAN single point with density of states (4 atoms, 800 k-points, 4,860-point k-mesh for the density of states): 26 s on 16 vCPUs (Intel Xeon)."]}}